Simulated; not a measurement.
{"formula": "C5H8N2O2", "space_group": "Pnma", "property": "spin–orbit splittings at the band edges", "method": {"name": "r²SCAN with spin–orbit coupling", "program": "dft", "known_error": "In our tests on 11 semiconductors with no atom heavier than tellurium, r²SCAN's split-off energies were typically 5% under the measured ones (in Carrier and Wei, arXiv:cond-mat/0403409), while its gaps are usually too narrow, and its spin splittings have had only one test against measurement (Sakano et al., arXiv:1205.3005)."}, "notes": ["The bands, and so the gap, were made self-consistent with spin–orbit coupling, with no atom moved.", "The crystal has an inversion, which with time reversal keeps every level twofold, so no band's spins are split.", "Coordinates of k are in the reciprocal axes of the conventional cell.", "The remaining notes are on the crystal's structure and ground state.", "In a crystal of molecules, the gap in r²SCAN+rVV10 was typically 35 to 45% narrower than by G₀W₀ in our tests."], "structure": {"cell": {"a": 6.287, "b": 6.033, "c": 15.403}, "sites": [["C", "4c", 0.0526, 0.25, 0.173], ["C", "4c", 0.0975, 0.25, 0.4873], ["C", "4c", 0.2051, 0.25, 0.4107], ["C", "4c", 0.2158, 0.25, 0.5666], ["C", "4c", 0.4311, 0.25, 0.4101], ["H", "4c", 0.0278, 0.25, 0.8882], ["H", "4c", 0.1212, 0.25, 0.3493], ["H", "4c", 0.2196, 0.25, 0.7502], ["H", "4c", 0.2231, 0.25, 0.1606], ["H", "4c", 0.3729, 0.25, 0.832], ["H", "4c", 0.4251, 0.25, 0.0092], ["H", "8d", 0.0115, 0.1032, 0.2112], ["O", "4c", 0.1366, 0.25, 0.6415], ["O", "4c", 0.2234, 0.25, 0.8136], ["N", "4c", 0.04, 0.25, 0.0173], ["N", "4c", 0.4311, 0.25, 0.557]], "relaxed_in": "r²SCAN+rVV10", "starting_structure": "a measured one from the Crystallography Open Database"}, "values": {"r²SCAN_gap_without_the_coupling_eV": 2.94, "r²SCAN_gap_with_the_coupling_eV": 2.94, "valence_top_at": "near k = (0.46, 0, 0)", "conduction_bottom_at": "near k = (0, 0.25, 0)", "valence_spin_splitting_meV": 0, "valence_spin_splitting_coefficient_α_eV_Å": 0, "conduction_spin_splitting_meV": 0, "conduction_spin_splitting_coefficient_α_eV_Å": 0}, "ground_state": {"method": "r²SCAN+rVV10", "program": "dft", "energy_above_hull_meV_per_atom": 191, "magnetic_order": "none"}, "notes_on_the_results": {"notes": ["Without the coupling, neither edge is a threefold level that lies clear of the other bands, so no split-off energy is given.", "The remaining notes are on the crystal's structure and ground state.", "Its volume ends 6% smaller than in the measured structure from which it began. The calculation leaves out thermal and zero-point expansion."]}, "run_times": {"this_property": ["r²SCAN single point (68 atoms, 18 k-points): 15 s on 4 vCPUs (AMD EPYC).", "r²SCAN single point (68 atoms, 72 k-points): 16 s on 16 vCPUs (AMD EPYC).", "r²SCAN single point with band energies, 3 runs (68 atoms, 18 k-points): from 7 s (bands at 7 k-points) to 20 s (bands at 50 k-points) on 16 vCPUs (AMD EPYC), summing to 40 s.", "r²SCAN+SOC single point with band energies (68 atoms, 18 k-points, with a search for the band edges over many further k-points): 21 s on 16 vCPUs (AMD EPYC).", "Together these used 22 vCPU-minutes."]}}